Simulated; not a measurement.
{"formula": "CdZnTe2", "space_group": "P-4m2", "property": "core-level shift in X-ray photoemission", "of": {"line": "Te 3d", "reference": "NiTe₂, in space group 164"}, "method": {"name": "r²SCAN without spin–orbit coupling, with a core electron taken out of one atom in a supercell of 32 atoms, and the valence electrons relaxed (ΔSCF). Our own script subtracts the reference crystal's result", "program": "VASP 6.6.1, with our DFT code and pydefect 0.10.1 for a charged supercell's images", "known_error": "In our tests on 31 lines of mostly covalent crystals with a gap and no oxygen or halogen, it missed the measured shifts by 0.3 eV on average, usually too high, and by about 0.9 in diamond, AlN and ZnS, while in ionic oxides most shifts were about 1 eV too high."}, "notes": ["The hole leaves the supercell charged. The screening part includes a correction of +0.27 eV for its periodic images, with the electrons' permittivity of 7.7 that our DFT code gives in r²SCAN.", "Counted from the valence band's top, as the known error's measurements of such crystals are too, a shift tells as much of that top as of the atom's charge. Counted from the Fermi level, as most spectra are, the line would lie higher by up to that top's real distance from the conduction band. The top is r²SCAN's, whose error differs between kinds of state, so a small shift between two crystals with unlike tops may be the functional's.", "If the valence band's top is mainly of the p states of Te, spin–orbit coupling would raise it, and the shift with it, by tenths of an eV.", "A positive shift is a higher binding energy than the reference's. The initial-state part is from the level's depth in the ground state, and the screening part is positive where the hole is screened less well than in the reference. Satellites, vibrations and surfaces are left out.", "The level's depth is from the crystal's own cell, and the screening part from two runs of the supercell with the same settings, with the hole and without. There the hole's atom is a species of its own, and the others may have softer PAW files.", "The reference was calculated at its measured structure.", "The remaining notes are on the crystal's structure and ground state.", "The gap in r²SCAN+rVV10 is typically 20 to 30% too narrow, by our tests.", "With spin–orbit coupling a gap in r²SCAN+rVV10 is usually too narrow, so it needn't be nearer the real one than the gap without."], "structure": {"cell": {"a": 4.436, "c": 6.346}, "sites": [["Cd", "1a", 0, 0, 0], ["Zn", "1c", 0.5, 0.5, 0.5], ["Te", "2g", 0, 0.5, 0.2705]], "relaxed_in": "r²SCAN+rVV10", "starting_structure": "an ordered model of a disordered alloy, made by putting other elements into a structure from the Materials Project or the Crystallography Open Database and relaxing it with the learned potential PET-OMat"}, "values": {"binding_energy_from_the_valence_band_top_eV": 572.21, "binding_energy_shift_eV": -0.41, "initial_state_part_eV": -1.37, "screening_part_eV": 0.95, "counted_from": "the valence band's top", "reference_counted_from": "the Fermi level"}, "ground_state": {"method": "r²SCAN+rVV10", "program": "our DFT code", "energy_above_hull_meV_per_atom": 12, "magnetic_order": "none"}, "notes_on_the_results": {"notes": ["The remaining notes are on the crystal's structure and ground state.", "Another structure of this formula, one from the Materials Project in space group I-42d, lies 8 meV per atom below the crystal."]}, "run_times": {"this_property": ["Our DFT code, r²SCAN DFPT permittivity and Born charges with their ground state (4 atoms, 150 k-points, 486-point k-mesh for the density and further k-points of its own for the field's response): 43 s on 4 vCPUs (AMD EPYC).", "pydefect, image-charge correction: 2 s on 4 vCPUs (AMD EPYC).", "Its runs, timed or not, include those on its reference."]}}